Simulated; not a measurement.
{"formula": "IrB", "space_group": "P6_3/mmc", "property": "electric field gradients and quadrupole couplings", "method": {"name": "r²SCAN", "program": "dft", "known_error": "These runs use's own PAW data, which differ from the ground state's."}, "notes": ["The gradients are for atoms at rest. Vzz is the tensor's principal value of largest size. A coupling is the size of eQVzz/h, for the isotope's tabulated quadrupole moment Q (Stone, IAEA, INDC(NDS)-0833, 2021).", "Spin–orbit coupling is left out, which can move the gradients at and beside Ir. In our tests it moved some heavy elements' by next to nothing, and Bi's in Bi₂Se₃ by over half."], "caution": "Some of these results are doubtful; see the notes after them.", "values": {"sites": {"Ir": {"Vzz_1e21_V_per_m2": -17.0, "asymmetry": 0.0, "Vzz_axis": "along c", "isotope": "191Ir", "quadrupole_coupling_size_MHz": 336, "highest_NQR_line_MHz": 168}, "B": {"Vzz_1e21_V_per_m2": 0.98, "asymmetry": 0.0, "isotope": "11B", "quadrupole_coupling_size_MHz": 0.96, "highest_NQR_line_MHz": 0.48}}}, "structure": {"cell": {"a": 3.481, "c": 3.969}, "sites": [["Ir", "2c", "1/3", "2/3", 0.25], ["B", "2a", 0, 0, 0]], "relaxed_in": "r²SCAN", "starting_structure": "a calculated one from the Alexandria database"}, "ground_state": {"method": "r²SCAN", "program": "dft", "energy_above_hull_meV_per_atom": 36, "magnetic_order": "none"}, "notes_on_the_results": {"notes": ["By Löwdin's projections in the DFT code, Ir's d orbitals hold 7.85 electrons, and dxy + dx²−y² − (dxz + dyz)/2 − dz² is −0.18, with z along the axis of Vzz. These counts move charge from anions to cations, so they compare only between sites with like neighbours, and to about 0.03 electron. A positive imbalance makes Vzz more positive, but uneven p orbitals, which aren't counted, often outweigh it.", "The gradient at Ir is less sure than the known error says.", "At B, a coarser mesh of k-points may change the gradient by up to a quarter, or by 0.04 × 10²¹ V/m² where it is small.", "The remaining notes are on the crystal's structure and ground state.", "The crystal lies 36 meV per atom above another structure of this formula, one built by analogy with a form of CoB, in space group Cmcm."]}, "run_times": {"this_property": ["r²SCAN single point with electric field gradients (4 atoms, 28,672 k-points): 46 s on 4 vCPUs (Intel Xeon).", "r²SCAN single point with electric field gradients on a coarser k-mesh as a check (4 atoms, 11,109 k-points): 10 s on 4 vCPUs (Intel Xeon).", "r²SCAN single point (4 atoms, 6,137 k-points): 10 s on 4 vCPUs (AMD EPYC).", "Together these used 4.4 vCPU-minutes."]}}